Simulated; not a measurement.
{"formula": "Ag2In2SeS3", "space_group": "C2", "property": "point defect", "of": {"defect": "F on S's site", "site": ["S", "2b", 0, 0.2502, 0.5]}, "method": {"name": "HSE06 supercell at one k-point, with the atoms held where r²SCAN+rVV10 left them after a search in PBEsol, and corrected for its size", "program": "VASP 6.6.1, with our DFT code for the band gap and the permittivities, and pydefect 0.10.1 for the correction", "known_error": "Twenty donors' levels were 0.13 eV from measured ones on average, but the eight deeper than 0.1 eV were 0.3 off and the worst 1.2."}, "notes": ["Charges from +1 to −1 were calculated, in a supercell of 48 atoms whose images lie 10.9 Å apart. There, at one mean-value k-point, away from Γ, VASP relaxed twelve defect structures with PBEsol, and then, with r²SCAN+rVV10, the best at each charge that the defect held. A relaxation stops, often at its first step in the second functional, once it is predicted to gain under 4 meV more in the first or 8 meV in the second, and that gain is counted. One that runs out of steps may have up to 50 meV left. The size correction (after Kumagai and Oba) uses a static permittivity of 9.8 to 10.5 by axis. Of two sites it is on the one that is lowest at a charge of +1, by 0.02 eV in PBEsol. Its other charges were started only there, and on another site its levels may differ.", "Only the nearest neighbours are listed, so longer bonds may be left out.", "A shallow level's depth isn't the hybrid's own, since the model takes its mass and permittivity from the study in r²SCAN.", "The remaining notes are on the crystal's structure and ground state.", "r²SCAN+rVV10 puts Cu's and Ag's filled d levels too high, so such a compound's gap is typically 0.6 to 1.1 eV too narrow, and can close."], "values": {"host_band_gap_eV": 1.34, "stable_charges": [1, 0], "transition_levels": [{"charges": "+1/0", "above_valence_band_eV": 1.33, "below_conduction_band_eV": 0.02, "kind": "shallow donor"}]}, "structure": {"cell": {"a": 12.827, "b": 5.879, "c": 5.974, "beta": 117.4}, "sites": [["Ag", "4c", 0.1346, 0, 0.8647], ["In", "4c", 0.1251, 0.4866, 0.377], ["Se", "2a", 0, 0.7459, 0], ["S", "2b", 0, 0.2502, 0.5], ["S", "4c", 0.2479, 0.2338, 0.2631]], "relaxed_in": "r²SCAN+rVV10", "starting_structure": "a calculated one from the Open Quantum Materials Database"}, "ground_state": {"method": "r²SCAN+rVV10", "program": "our DFT code", "energy_above_hull_meV_per_atom": 7, "magnetic_order": "none"}, "notes_on_the_results": {"notes": ["VASP then ran HSE06 on three of the defect's structures and on the perfect cell, with the atoms held. Those are the states that were stable in r²SCAN or might become so, and the hybrid hasn't tested any other charge. The valence-band top is the perfect cell's highest level, moved by r²SCAN's step from its k-point to the true top, and the gap of 1.3 eV is HSE06's by our DFT code.", "As the Fermi level rises through the gap, the defect's charge goes from +1 to 0. (+1/0) is shallow: no deeper state of its electron was found, and a hydrogen-like model with a calculated band mass of 0.13 free-electron masses binds it by roughly 0.018 eV. No negative state was found to be stable in the gap (though the crossing (+1/−1) lies only 0.05 eV inside the conduction band).", "Counting from the valence-band top, the study from r²SCAN+rVV10's energies, in the same gap, has (+1/−1) at 1.26 eV.", "At a charge of +1, it has 2 In at 2.16 Å, where S had 2 In at 2.48 Å and 2 Ag at 2.54 Å (of which 2 Ag are now 3.60 Å away), and lies 0.7 Å off the site."]}, "run_times": {"this_property": ["Our DFT code, r²SCAN single point, 2 runs (8 atoms): 11 s (48 k-points) and 28 s (200 k-points) on 4 vCPUs (AMD EPYC).", "Our DFT code, r²SCAN single point with band energies (8 atoms, 128 k-points, bands at 194 k-points): 14 s on 16 vCPUs (AMD EPYC).", "Our DFT code, r²SCAN single point with band energies, 2 runs (8 atoms): 16 s (128 k-points, bands at 5 k-points) and 19 s (5×5×5 k-mesh, bands at 4 k-points) on 4 vCPUs (AMD EPYC).", "Our DFT code, HSE06 single point with band energies (8 atoms, 75 k-points, bands at 1 k-point): 1.7 min on 16 vCPUs (AMD EPYC).", "Our DFT code, r²SCAN DFPT Γ-point phonons, permittivity and Born charges with their ground state (8 atoms, 200 k-points, further k-points of its own for the field's response): 1.9 min on 16 vCPUs (AMD EPYC).", "pydefect, finite-size charge corrections, 14 runs: 2 to 3 s each on 4 vCPUs (AMD EPYC), summing to 35 s.", "Its runs, timed or not, include those on the perfect crystal, and the semilocal search for the defect's structures."]}}